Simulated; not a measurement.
{"subject": "A step of wet etching: the Si–N bond of SiH(NH₂)₂–NHSiH₃, attacked in water by water, with 3 further water molecules", "context": "The cluster is a free molecule that stands for one site of hydrogen-rich nitride or polysilazane, with no lattice to hold it. The etchant is met in rinses and every aqueous bath. Clusters and etchants are crossed systematically, so this needn't be a workable etch, and one step's rate isn't a film's etch rate.", "cluster_smiles": "N[SiH:1](N)[NH:2][SiH3]", "etchant_smiles": "[OH2:3]", "numbered_atoms": "1 is the centre, 2 leaves it, and 3 or an atom like it attacks. Protons on N, O, S and halogens are free to move, so the names are of the starting forms.", "total_charge": 0, "method": {"search": "A learned potential (OrbMol-v2), with a correction for the solvent that we fitted to DFT, searched at random for the complexes, intermediates and saddles, with protons passing directly or by way of the other molecules. It kept only paths on which the named etchant breaks the named bond, though a water may bind the centre too, and which leave the cluster's other bonds whole. So an attack by another of the molecules, on another bond or on a capping group may be faster. Most of that search ran on a quicker network that we taught to copy the potential, which then refined the lowest. All structures are closed shells, so no path by way of radicals, or of the solid's own electrons and holes, was searched.", "structures_and_vibrations": "B3LYP-D4 in PySCF, in a C-PCM continuum of water with SMD's radii (but at least 2 Å for metals), then converged the lowest candidates, followed each saddle downhill to both its ends by relaxations in short steps, and gave the vibrations, by differences of its forces. Its basis is def2-SVP on H to F, and def2-TZVP on heavier atoms without the main groups' f functions, with diffuse functions on N, chalcogens and halogens. Every structure, vibration and energy here is from DFT or beyond. ", "energies": "Final energies are single points by PySCF, in the def2-TZVPD basis with density fitting, in SMD's continuum of water at 25 °C, with SMD18's radii for Br and I and at least 2 Å for each metal. Elements past Kr have def2's scalar-relativistic core potentials, and there is no other relativity, no spin–orbit coupling and no counterpoise correction. The second continuum is C-PCM, with 1.2 times the van der Waals radii (1.32 Å for H, and at least 2.4 Å for metals) and no surface tensions. The values in a vacuum are on the same structures. There most ions with two or more negative charges don't bind their last electrons, which only the basis holds in. CCSD(T) is a composite estimate of its basis limit in a vacuum, with ωB97M-V's solvation energy added: Hartree–Fock in quadruple zeta, MP2's correlation extrapolated from triple and quadruple zeta (both by PySCF), and Psi4's DLPNO-CCSD(T) less its local MP2 in triple zeta, with its normal cut-offs, but for a tight one on pairs and looser ones on triples. The bases are jun-cc-pV(n+d)Z for H, B to F and Al to Cl, cc-pwCVnZ for the d block, and aug-cc-pwCVnZ less its highest diffuse shell for the heavier p block, with core potentials from Cu on. The d block's outer cores and the heavier p block's d shells are correlated, and other cores are frozen. On 14 small reactions of ours, the local approximation was 0.014 eV (0.6% of their mean size) from canonical CCSD(T) on average, and at most 0.04 eV (3%), and bound every complex a little too weakly.", "charges_and_bond_orders": "Charges, Wiberg's bond orders (both in intrinsic atomic orbitals) and frontier levels are ωB97M-V's in SMD. Atoms are numbered by their lines in that point's own structure, and angles are in degrees.", "free_energies": "A free energy adds to each method's energy the zero-point and thermal terms of a rigid rotor and harmonic oscillator, with Grimme's free-rotor entropy for soft modes, at 1 mol/L. Each state is the lowest arrangement that was found for it, with no symmetry number or entropy of conformers, so values are for one bond. Changes of conformer and of hydrogen bonds, the moves of protons away from an intermediate's centre or within the reactants' and products' complexes, and a metal's uptake of water are all taken to be fast.", "barriers_and_rates": "The barrier is the largest rise in free energy along the path, from the separate reactants, their complex, or any intermediate that is reached before that rise's top. B3LYP-D4, with estimated thermal terms, judges which minima off the path are so reached. But where such a minimum seemed deep enough to raise the barrier, and its way in lay within about 30 kJ/mol of that top, ωB97M-V at 25 °C settles it for all methods. Every method's barrier is along the path that is lowest by ωB97M-V, which needn't be its own lowest. Rates are Eyring's, with no tunnelling or recrossing. The continuum is that of pure water at 25 °C at every temperature, which is a rough stand-in for a hot or concentrated bath, and its own entropy is counted in the energy. Bringing molecules together costs a gas's entropy here, so a barrier from the separate reactants probably grows too fast with temperature, by roughly 15 kJ/mol in 100 K, and these rates give no reliable activation energy."}, "known_errors": "These calculations missed their check against measurements, in every method. On 31 measured rates of molecules in water, ωB97M-V's barriers are 13 kJ/mol (17%) off on average, which is over a hundredfold in rate. It orders 49 of 53 clearly different pairs of molecules' rates rightly, but its differences are about as far off as the measured ones are large. Against 19 etch rates of Si, Ge and their compounds, each taken as one site's barrier, it's 27 kJ/mol (30%) off, and orders only 16 of 21 clear pairs rightly, so it doesn't predict selectivities. Its 22 activation energies are 30 kJ/mol (51%) too low on average. No molecule tested an oxidation, fluoride's attack on Si, or any bond of Si or Ge but Si–O, and nothing tested HfO₂, ZrO₂, a low-k film or any III–V compound but AlN. For Si–N bonds, ωB97M-V's barriers are 38 kJ/mol (40%) too low on average against six etch rates of silicon nitride, and they wrongly make it faster than silica in dilute HF. In our own tests, three new searches in place of the one, with an earlier and less thorough way of following them up, moved 102 barriers by 4 kJ/mol (6%) on average, 13 of them by over 10, and by at most 26. Converging and vibrating the structures again in a triple-zeta basis on every atom moved 21 smaller cases' barriers by 1.2 kJ/mol (1.4%) on average, and by at most 4. The forces leave out the grid's response. Adding it, on a finer grid, moved 34 structures' free energies by 0.3 kJ/mol on average (0.4% of a typical barrier), and by at most 3.", "separate_reactants": {"about": "The zero of every level is the cluster alone at 1 mol/L, and the etchant together with its waters at 13.8 mol/L, which is pure water's 55.3 shared among such clusters, each in the continuum.", "cluster": {"centre": "Si2", "centre's_charge": 1.52, "centre's_neighbours": [{"atoms": "Si2–N4", "group": "NH(Si), which leaves", "length_ang": 1.731, "bond_order": 0.76, "charge": -1.2, "hydrogen_bonds_accepted": 0}, {"atoms": "Si2–N1", "group": "NH₂", "length_ang": 1.716, "bond_order": 0.82, "charge": -1.05, "hydrogen_bonds_accepted": 0, "angle_from_the_leaving_atom": 104}, {"atoms": "Si2–N3", "group": "NH₂", "length_ang": 1.718, "bond_order": 0.83, "charge": -1.05, "hydrogen_bonds_accepted": 0, "angle_from_the_leaving_atom": 120}, {"atoms": "Si2–H8", "group": "H", "length_ang": 1.487, "bond_order": 0.84, "charge": -0.22, "angle_from_the_leaving_atom": 106}], "highest_filled_eV": -9.382, "lowest_empty_eV": 0.957}, "etchant_with_its_waters": {"molecules": "4 H₂O", "highest_filled_eV": -11.552}}, "mechanism": "associative: the centre takes a new group, and the bond breaks afterwards", "lowest_path_found": [{"point": "the reactants' complex", "molecules": "Si₂H₉N₃ + 4 H₂O", "free_energy_at_25_C_kJ_per_mol": {"ωB97M-V": 13.9, "PBE0-D3(BJ)": 5.8, "r²SCAN-D4": 6.4, "LC-ωPBE-D3(BJ)": 11.8, "CCSD(T)": 17.2, "ωB97M-V in C-PCM": 22.6}, "energy_without_thermal_terms_by_ωB97M-V_kJ_per_mol": -40.8, "centre": "Si2", "centre's_charge": 1.53, "centre's_neighbours": [{"atoms": "Si2–N4", "group": "NH(Si), which leaves", "length_ang": 1.715, "bond_order": 0.82, "charge": -1.18, "hydrogen_bonds_accepted": 0}, {"atoms": "Si2–N1", "group": "NH₂", "length_ang": 1.736, "bond_order": 0.78, "charge": -1.02, "hydrogen_bonds_accepted": 1, "angle_from_the_leaving_atom": 110}, {"atoms": "Si2–N3", "group": "NH₂", "length_ang": 1.736, "bond_order": 0.77, "charge": -1.02, "hydrogen_bonds_accepted": 1, "angle_from_the_leaving_atom": 111}, {"atoms": "Si2–H12", "group": "H", "length_ang": 1.485, "bond_order": 0.84, "charge": -0.21, "angle_from_the_leaving_atom": 105}]}, {"point": "saddle 1", "what": "Between the two ends of its descents, Si2–O9 forms.", "unstable_mode_per_cm": "94i", "that_mode_mostly_changes": ["Si2–O9"], "free_energy_at_25_C_kJ_per_mol": {"ωB97M-V": 74.8, "PBE0-D3(BJ)": 67.4, "r²SCAN-D4": 62.4, "LC-ωPBE-D3(BJ)": 70.8, "CCSD(T)": 83.1, "ωB97M-V in C-PCM": 78.2}, "energy_without_thermal_terms_by_ωB97M-V_kJ_per_mol": 28.4, "centre": "Si2", "centre's_charge": 1.5, "centre's_neighbours": [{"atoms": "Si2–N4", "group": "NH(Si), which leaves", "length_ang": 1.707, "bond_order": 0.83, "charge": -1.19, "hydrogen_bonds_accepted": 0}, {"atoms": "Si2–N1", "group": "NH₃", "length_ang": 1.848, "bond_order": 0.56, "charge": -0.79, "hydrogen_bonds_accepted": 0, "angle_from_the_leaving_atom": 109}, {"atoms": "Si2–N3", "group": "NH₂", "length_ang": 1.696, "bond_order": 0.9, "charge": -1.03, "hydrogen_bonds_accepted": 0, "angle_from_the_leaving_atom": 124}, {"atoms": "Si2–O9", "group": "OH", "length_ang": 2.774, "bond_order": 0.09, "charge": -0.94, "hydrogen_bonds_accepted": 2, "angle_from_the_leaving_atom": 75}, {"atoms": "Si2–H12", "group": "H", "length_ang": 1.48, "bond_order": 0.88, "charge": -0.19, "angle_from_the_leaving_atom": 106}]}, {"point": "intermediate 1", "what": "an adduct", "molecules": "Si₂H₁₁N₃O + 3 H₂O", "free_energy_at_25_C_kJ_per_mol": {"ωB97M-V": -13.9, "PBE0-D3(BJ)": -16.5, "r²SCAN-D4": -20.2, "LC-ωPBE-D3(BJ)": -17.2, "CCSD(T)": -11.5, "ωB97M-V in C-PCM": -7.6}, "energy_without_thermal_terms_by_ωB97M-V_kJ_per_mol": -74.9, "centre": "Si2", "centre's_charge": 1.51, "centre's_neighbours": [{"atoms": "Si2–N4", "group": "NH(Si), which leaves", "length_ang": 1.742, "bond_order": 0.75, "charge": -1.18, "hydrogen_bonds_accepted": 0}, {"atoms": "Si2–N1", "group": "NH₃", "length_ang": 2.097, "bond_order": 0.37, "charge": -0.77, "hydrogen_bonds_accepted": 0, "angle_from_the_leaving_atom": 87}, {"atoms": "Si2–N3", "group": "NH₂", "length_ang": 1.754, "bond_order": 0.74, "charge": -1.0, "hydrogen_bonds_accepted": 1, "angle_from_the_leaving_atom": 119}, {"atoms": "Si2–O6", "group": "OH", "length_ang": 1.755, "bond_order": 0.56, "charge": -0.89, "hydrogen_bonds_accepted": 1, "angle_from_the_leaving_atom": 94}, {"atoms": "Si2–H12", "group": "H", "length_ang": 1.489, "bond_order": 0.82, "charge": -0.24, "angle_from_the_leaving_atom": 119}]}, {"point": "saddle 2", "what": "Between the two ends of its descents, H21 moves from O9 to N4.", "unstable_mode_per_cm": "909i", "that_mode_mostly_changes": ["O9–H21", "N4–H21"], "free_energy_at_25_C_kJ_per_mol": {"ωB97M-V": 24.0, "PBE0-D3(BJ)": 13.4, "r²SCAN-D4": 4.9, "LC-ωPBE-D3(BJ)": 15.8, "CCSD(T)": 28.5, "ωB97M-V in C-PCM": 31.7}, "energy_without_thermal_terms_by_ωB97M-V_kJ_per_mol": -26.0, "centre": "Si2", "centre's_charge": 1.52, "centre's_neighbours": [{"atoms": "Si2–N4", "group": "NH₂(Si), which leaves", "length_ang": 1.918, "bond_order": 0.51, "charge": -1.03, "hydrogen_bonds_accepted": 0}, {"atoms": "Si2–N1", "group": "NH₂", "length_ang": 1.72, "bond_order": 0.83, "charge": -1.04, "hydrogen_bonds_accepted": 0, "angle_from_the_leaving_atom": 94}, {"atoms": "Si2–N3", "group": "NH₃", "length_ang": 2.033, "bond_order": 0.39, "charge": -0.76, "hydrogen_bonds_accepted": 0, "angle_from_the_leaving_atom": 176}, {"atoms": "Si2–O7", "group": "OH", "length_ang": 1.667, "bond_order": 0.73, "charge": -0.94, "hydrogen_bonds_accepted": 0, "angle_from_the_leaving_atom": 96}, {"atoms": "Si2–H12", "group": "H", "length_ang": 1.486, "bond_order": 0.79, "charge": -0.26, "angle_from_the_leaving_atom": 91}], "other_changing_bonds": [{"atoms": "N4–H21", "length_ang": 1.234, "bond_order": 0.49}, {"atoms": "O9–H21", "length_ang": 1.294, "bond_order": 0.36}]}, {"point": "intermediate 2", "what": "an adduct", "molecules": "Si₂H₁₂N₃O⁺ + OH⁻ + 2 H₂O", "free_energy_at_25_C_kJ_per_mol": {"ωB97M-V": 23.2, "PBE0-D3(BJ)": 16.5, "r²SCAN-D4": 7.9, "LC-ωPBE-D3(BJ)": 17.1, "CCSD(T)": 29.8, "ωB97M-V in C-PCM": 29.2}, "energy_without_thermal_terms_by_ωB97M-V_kJ_per_mol": -36.3, "centre": "Si2", "centre's_charge": 1.52, "centre's_neighbours": [{"atoms": "Si2–N4", "group": "NH₂(Si), which leaves", "length_ang": 2.003, "bond_order": 0.43, "charge": -0.95, "hydrogen_bonds_accepted": 0}, {"atoms": "Si2–N1", "group": "NH₂", "length_ang": 1.719, "bond_order": 0.82, "charge": -1.04, "hydrogen_bonds_accepted": 0, "angle_from_the_leaving_atom": 90}, {"atoms": "Si2–N3", "group": "NH₃", "length_ang": 1.998, "bond_order": 0.42, "charge": -0.76, "hydrogen_bonds_accepted": 0, "angle_from_the_leaving_atom": 176}, {"atoms": "Si2–O7", "group": "OH", "length_ang": 1.645, "bond_order": 0.78, "charge": -0.97, "hydrogen_bonds_accepted": 0, "angle_from_the_leaving_atom": 95}, {"atoms": "Si2–H12", "group": "H", "length_ang": 1.483, "bond_order": 0.8, "charge": -0.25, "angle_from_the_leaving_atom": 88}]}, {"point": "saddle 3", "what": "Between the two ends of its descents, H22 moves from O7 to O6.", "unstable_mode_per_cm": "753i", "that_mode_mostly_changes": ["O7–H22", "O6–H22"], "free_energy_at_25_C_kJ_per_mol": {"ωB97M-V": 19.9, "PBE0-D3(BJ)": 13.3, "r²SCAN-D4": 3.3, "LC-ωPBE-D3(BJ)": 14.8, "CCSD(T)": 27.0, "ωB97M-V in C-PCM": 27.4}, "energy_without_thermal_terms_by_ωB97M-V_kJ_per_mol": -30.2, "note": "By ωB97M-V, with the thermal terms, it lies under a neighbouring minimum, and so is no barrier from that side.", "centre": "Si2", "centre's_charge": 1.51, "centre's_neighbours": [{"atoms": "Si2–N4", "group": "NH₂(Si), which leaves", "length_ang": 2.048, "bond_order": 0.39, "charge": -0.95, "hydrogen_bonds_accepted": 0}, {"atoms": "Si2–N1", "group": "NH₂", "length_ang": 1.728, "bond_order": 0.8, "charge": -1.05, "hydrogen_bonds_accepted": 0, "angle_from_the_leaving_atom": 89}, {"atoms": "Si2–N3", "group": "NH₃", "length_ang": 2.016, "bond_order": 0.4, "charge": -0.76, "hydrogen_bonds_accepted": 0, "angle_from_the_leaving_atom": 173}, {"atoms": "Si2–O7", "group": "O", "length_ang": 1.616, "bond_order": 0.88, "charge": -1.06, "hydrogen_bonds_accepted": 1, "angle_from_the_leaving_atom": 95}, {"atoms": "Si2–H12", "group": "H", "length_ang": 1.487, "bond_order": 0.79, "charge": -0.26, "angle_from_the_leaving_atom": 87}], "other_changing_bonds": [{"atoms": "O6–H22", "length_ang": 1.194, "bond_order": 0.45}, {"atoms": "O7–H22", "length_ang": 1.226, "bond_order": 0.41}]}, {"point": "intermediate 3", "what": "an adduct", "molecules": "Si₂H₁₁N₃O + 3 H₂O", "free_energy_at_25_C_kJ_per_mol": {"ωB97M-V": 9.2, "PBE0-D3(BJ)": 3.8, "r²SCAN-D4": -2.1, "LC-ωPBE-D3(BJ)": 3.0, "CCSD(T)": 12.3, "ωB97M-V in C-PCM": 22.5}, "energy_without_thermal_terms_by_ωB97M-V_kJ_per_mol": -50.4, "centre": "Si2", "centre's_charge": 1.5, "centre's_neighbours": [{"atoms": "Si2–N4", "group": "NH₂(Si), which leaves", "length_ang": 2.081, "bond_order": 0.36, "charge": -0.94, "hydrogen_bonds_accepted": 0}, {"atoms": "Si2–N1", "group": "NH₂", "length_ang": 1.746, "bond_order": 0.77, "charge": -1.01, "hydrogen_bonds_accepted": 1, "angle_from_the_leaving_atom": 89}, {"atoms": "Si2–N3", "group": "NH₃", "length_ang": 2.003, "bond_order": 0.42, "charge": -0.76, "hydrogen_bonds_accepted": 0, "angle_from_the_leaving_atom": 175}, {"atoms": "Si2–O6", "group": "O", "length_ang": 1.603, "bond_order": 0.9, "charge": -1.07, "hydrogen_bonds_accepted": 2, "angle_from_the_leaving_atom": 91}, {"atoms": "Si2–H12", "group": "H", "length_ang": 1.487, "bond_order": 0.81, "charge": -0.24, "angle_from_the_leaving_atom": 87}]}, {"point": "saddle 4", "what": "Between the two ends of its descents, Si2–N4 breaks.", "unstable_mode_per_cm": "42i", "that_mode_mostly_changes": ["Si2–N4"], "free_energy_at_25_C_kJ_per_mol": {"ωB97M-V": 13.1, "PBE0-D3(BJ)": 10.1, "r²SCAN-D4": 3.3, "LC-ωPBE-D3(BJ)": 12.0, "CCSD(T)": 16.3, "ωB97M-V in C-PCM": 25.7}, "energy_without_thermal_terms_by_ωB97M-V_kJ_per_mol": -37.1, "centre": "Si2", "centre's_charge": 1.56, "centre's_neighbours": [{"atoms": "Si2–N4", "group": "NH₂(Si), which leaves", "length_ang": 3.357, "bond_order": 0, "charge": -1.03, "hydrogen_bonds_accepted": 0}, {"atoms": "Si2–N1", "group": "NH₃", "length_ang": 1.88, "bond_order": 0.52, "charge": -0.78, "hydrogen_bonds_accepted": 0, "angle_from_the_leaving_atom": 170}, {"atoms": "Si2–N3", "group": "NH₂", "length_ang": 1.727, "bond_order": 0.77, "charge": -1.03, "hydrogen_bonds_accepted": 1, "angle_from_the_leaving_atom": 71}, {"atoms": "Si2–O6", "group": "O", "length_ang": 1.574, "bond_order": 1.05, "charge": -1.06, "hydrogen_bonds_accepted": 2, "angle_from_the_leaving_atom": 80}, {"atoms": "Si2–H12", "group": "H", "length_ang": 1.482, "bond_order": 0.83, "charge": -0.22, "angle_from_the_leaving_atom": 82}]}, {"point": "the products' complex", "molecules": "SiH₈N₂O₂ + SiH₅N + 2 H₂O", "free_energy_at_25_C_kJ_per_mol": {"ωB97M-V": -43.6, "PBE0-D3(BJ)": -46.4, "r²SCAN-D4": -58.1, "LC-ωPBE-D3(BJ)": -47.6, "CCSD(T)": -42.1, "ωB97M-V in C-PCM": -30.1}, "energy_without_thermal_terms_by_ωB97M-V_kJ_per_mol": -99.3, "centre": "Si2", "centre's_charge": 1.56, "centre's_neighbours": [{"atoms": "Si2–N4", "group": "NH₂(Si), which leaves", "length_ang": 4.009, "bond_order": 0, "charge": -1.01, "hydrogen_bonds_accepted": 1}, {"atoms": "Si2–N1", "group": "NH₃", "length_ang": 2.043, "bond_order": 0.39, "charge": -0.76, "hydrogen_bonds_accepted": 0}, {"atoms": "Si2–N3", "group": "NH₃", "length_ang": 2.01, "bond_order": 0.4, "charge": -0.76, "hydrogen_bonds_accepted": 0}, {"atoms": "Si2–O6", "group": "OH", "length_ang": 1.665, "bond_order": 0.72, "charge": -0.95, "hydrogen_bonds_accepted": 0}, {"atoms": "Si2–O7", "group": "O", "length_ang": 1.599, "bond_order": 0.94, "charge": -1.08, "hydrogen_bonds_accepted": 2}, {"atoms": "Si2–H12", "group": "H", "length_ang": 1.488, "bond_order": 0.79, "charge": -0.27}], "imaginary_modes_counted_as_real_per_cm": ["72i"]}], "barrier": {"at_25_C_kJ_per_mol": {"ωB97M-V": 74.8, "PBE0-D3(BJ)": 67.4, "r²SCAN-D4": 62.4, "LC-ωPBE-D3(BJ)": 70.8, "CCSD(T)": 83.1, "ωB97M-V in C-PCM": 78.2}, "range_over_the_methods_kJ_per_mol": 20.7, "that_range_as_percent_of_ωB97M-V's_barrier": 28, "by_ωB97M-V_it_runs": "from the separate reactants to saddle 1", "its_parts_by_ωB97M-V_kJ_per_mol": {"energy_in_a_vacuum": 33.5, "the_continuum": -5.1, "zero_point_energy": 3.9, "thermal_enthalpy": -1.0, "minus_T_times_entropy": 43.6}, "the_same_rise_by_the_structures'_B3LYP-D4_kJ_per_mol": 69.8}, "rates": [{"celsius": 25, "barrier_by_ωB97M-V_kJ_per_mol": 74.8, "log10_of_the_rate_per_second_in_pure_water": {"ωB97M-V": -0.3, "PBE0-D3(BJ)": 1.0, "r²SCAN-D4": 1.9, "LC-ωPBE-D3(BJ)": 0.4, "CCSD(T)": -1.8, "ωB97M-V in C-PCM": -0.9}}, {"celsius": 80, "barrier_by_ωB97M-V_kJ_per_mol": 83.6, "log10_of_the_rate_per_second_in_pure_water": {"ωB97M-V": 0.5, "PBE0-D3(BJ)": 1.6, "r²SCAN-D4": 2.3, "LC-ωPBE-D3(BJ)": 1.1, "CCSD(T)": -0.7, "ωB97M-V in C-PCM": 0.0}}, {"celsius": 160, "barrier_by_ωB97M-V_kJ_per_mol": 96.5, "log10_of_the_rate_per_second_in_pure_water": {"ωB97M-V": 1.3, "PBE0-D3(BJ)": 2.2, "r²SCAN-D4": 2.8, "LC-ωPBE-D3(BJ)": 1.8, "CCSD(T)": 0.3, "ωB97M-V in C-PCM": 0.9}}], "net_reaction": {"about": "That bond's reaction with the neutral reagent, between separate molecules in the continuum with no explicit water, each at 1 mol/L but for water, which is pure. Against eight measured equilibria, ωB97M-V's net reactions are 28 kJ/mol (109%) too favourable for the four in which HF replaces a borate's OH, and 6 (47%) off on average for the rest.", "smiles": "N[SiH](N)N[SiH3] + O >> N[SiH3] + N[SiH](N)O", "free_energy_at_25_C_kJ_per_mol": {"ωB97M-V": -40.8, "PBE0-D3(BJ)": -37.3, "r²SCAN-D4": -42.8, "LC-ωPBE-D3(BJ)": -36.9, "CCSD(T)": -38.9, "ωB97M-V in C-PCM": -44.4}, "energy_without_thermal_terms_by_ωB97M-V_kJ_per_mol": -25.8}, "other_saddles_or_held_points": {"about": "These are the structures' own B3LYP-D4 energies, with no thermal terms, above the reactants' complex. None is on the paths above.", "list": [{"between": ["an adduct", "an adduct"], "is_a_saddle": true, "energy_kJ_per_mol": -6.2, "changing_bonds_ang": ["O–H 1.20", "O–H 1.22"]}, {"between": ["an adduct", "an adduct"], "is_a_saddle": true, "energy_kJ_per_mol": 8.2, "changing_bonds_ang": ["N–H 1.24", "O–H 1.28"]}, {"between": ["the products' complex", "an adduct"], "is_a_saddle": true, "energy_kJ_per_mol": 10.1, "changing_bonds_ang": ["Si–N 2.64"]}, {"between": ["intermediate 1", "an adduct"], "is_a_saddle": true, "energy_kJ_per_mol": 14.2, "changing_bonds_ang": ["N–H 1.23", "O–H 1.29"]}, {"between": ["intermediate 1", "an adduct"], "is_a_saddle": true, "energy_kJ_per_mol": 25.3, "changing_bonds_ang": ["N–H 1.25", "O–H 1.26", "O–H 1.72"]}, {"between": ["intermediate 3", "intermediate 1"], "is_a_saddle": true, "energy_kJ_per_mol": 28.6, "changing_bonds_ang": ["N–H 1.19", "O–H 1.36"]}, {"between": ["an adduct", "an adduct"], "is_a_saddle": true, "energy_kJ_per_mol": 29.8, "changing_bonds_ang": ["Si–O 2.41", "O–H 1.03", "O–H 1.54"]}, {"between": ["an adduct", "an adduct"], "is_a_saddle": true, "energy_kJ_per_mol": 36.0, "changing_bonds_ang": ["Si–O 2.40", "O–H 1.04", "O–H 1.03", "O–H 1.54", "O–H 1.51"]}]}, "starts_in_the_search": 9229, "series": ["Si–NHSiH₃, with NH₂ or H on the centre, in which what changes is the number of H groups on the centre", "SiH(NH₂)₂–NHSiH₃ with each etchant"], "structures_ang": {"the separate cluster": ["N -0.659 -1.493 -0.637", "Si -0.789 0.217 -0.692", "N -2.111 0.606 0.335", "N 0.803 0.772 -0.296", "Si 1.946 0.053 0.782", "H -1.496 -2.073 -0.642", "H 0.117 -1.971 -1.088", "H -1.130 0.868 -1.985", "H -2.544 1.525 0.260", "H -2.123 0.285 1.303", "H 1.072 1.676 -0.686", "H 3.010 1.050 1.065", "H 1.311 -0.352 2.064", "H 2.592 -1.163 0.217"], "the reactants' complex": ["N 1.279 -0.042 -2.084", "Si 1.614 0.682 -0.542", "N 2.309 -0.612 0.384", "N 0.156 1.229 0.177", "Si -0.327 2.787 0.741", "O -0.785 -1.949 -1.546", "O -2.836 -0.508 -0.451", "O 0.217 -2.466 1.021", "O -1.910 -0.968 2.108", "H 2.032 -0.580 -2.517", "H 0.884 0.581 -2.792", "H 2.486 1.881 -0.618", "H 3.001 -1.196 -0.091", "H 2.685 -0.353 1.298", "H -0.557 0.502 0.281", "H -1.518 3.295 0.008", "H -0.684 2.761 2.185", "H 0.802 3.726 0.538", "H -0.463 -2.281 -0.676", "H -0.085 -1.297 -1.809", "H -2.765 0.413 -0.744", "H -2.110 -0.988 -0.931", "H -0.473 -1.938 1.483", "H 0.956 -1.828 0.852", "H -2.299 -0.721 1.232", "H -1.606 -0.131 2.491"], "saddle 1": ["N 1.535 0.056 -0.584", "Si 0.648 1.287 0.471", "N 1.273 1.187 2.043", "N -1.017 1.246 0.094", "Si -1.960 2.267 -0.932", "O 2.078 -2.266 1.090", "O -1.662 -2.171 -0.559", "O -0.226 -1.049 -2.545", "O -0.219 -1.212 1.305", "H 1.861 -0.772 -0.042", "H -0.810 -1.491 -1.869", "H 1.153 2.567 -0.073", "H 1.020 0.438 2.681", "H 1.561 2.038 2.523", "H -1.458 0.381 0.416", "H -2.226 1.651 -2.262", "H -1.219 3.533 -1.144", "H -3.277 2.558 -0.310", "H -1.597 -3.137 -0.533", "H 1.133 -1.900 1.298", "H -0.780 -0.361 -2.944", "H -0.636 -1.192 2.177", "H 2.633 -1.991 1.834", "H 0.926 -0.308 -1.355", "H 2.365 0.469 -1.023", "H -1.100 -1.827 0.243"], "intermediate 1": ["N 0.700 -2.896 0.345", "Si 1.180 -0.911 -0.131", "N 0.010 -1.055 -1.430", "N 0.618 -0.481 1.460", "Si 0.538 1.121 2.097", "O 1.589 0.739 -0.569", "O 0.168 2.475 -2.142", "O -2.452 -0.234 -0.399", "O -2.348 2.463 -0.850", "H 0.957 -3.532 -0.416", "H -0.291 -3.062 0.547", "H 2.559 -1.450 -0.282", "H 0.131 -0.409 -2.208", "H -0.229 -1.975 -1.794", "H 0.229 -1.199 2.069", "H 1.861 1.793 2.183", "H -0.374 2.035 1.361", "H 0.009 1.000 3.484", "H 2.498 1.002 -0.373", "H 0.693 1.859 -1.577", "H 1.226 -3.207 1.167", "H -0.716 2.501 -1.714", "H -1.562 -0.540 -0.743", "H -2.420 -0.410 0.554", "H -2.155 2.877 0.005", "H -2.418 1.496 -0.646"], "saddle 2": ["N -1.061 2.102 -0.881", "Si -0.649 0.433 -0.825", "N -1.544 0.212 -2.637", "N 0.301 0.599 0.833", "Si 1.718 1.657 0.871", "O 2.272 -2.338 -0.728", "O -1.724 -0.725 -0.294", "O -1.491 -2.048 2.125", "O 1.047 -1.703 1.564", "H -0.950 2.724 -0.086", "H -1.655 2.516 -1.593", "H 0.579 -0.060 -1.503", "H -1.112 0.793 -3.362", "H -1.459 -0.760 -2.950", "H -0.350 0.867 1.582", "H 1.313 3.072 1.045", "H 2.456 1.493 -0.401", "H 2.592 1.264 2.003", "H 1.916 -1.666 -1.329", "H 1.837 -2.127 0.148", "H 0.687 -0.518 1.190", "H -1.649 -1.101 0.613", "H -0.490 -1.992 2.036", "H -1.706 -1.524 2.911", "H -2.546 0.431 -2.634", "H 1.668 -1.601 2.301"], "intermediate 2": ["N -0.515 1.462 -1.676", "Si 0.073 -0.102 -1.273", "N -0.347 -0.738 -3.119", "N 0.633 0.565 0.531", "Si 1.837 1.887 0.580", "O -1.314 -1.637 1.830", "O -0.877 -1.307 -0.680", "O -1.864 0.877 2.085", "O 1.247 -1.828 2.171", "H -0.987 1.662 -2.554", "H -0.733 2.170 -0.981", "H 1.490 -0.451 -1.537", "H 0.150 -0.211 -3.846", "H -0.065 -1.717 -3.224", "H -0.213 0.832 1.076", "H 2.790 1.693 -0.532", "H 2.549 1.836 1.877", "H 1.109 3.165 0.443", "H -1.942 -2.345 2.026", "H 1.575 -2.561 1.629", "H 1.003 -0.262 1.038", "H -1.060 -1.439 0.322", "H -1.689 1.148 2.998", "H -1.737 -0.133 2.074", "H -1.346 -0.698 -3.349", "H 0.234 -1.868 2.091"], "saddle 3": ["N -0.508 1.461 -1.683", "Si 0.042 -0.127 -1.280", "N -0.339 -0.727 -3.166", "N 0.653 0.588 0.540", "Si 1.857 1.904 0.539", "O -1.352 -1.671 1.679", "O -0.896 -1.290 -0.666", "O -1.865 0.890 2.183", "O 1.234 -1.819 2.290", "H -1.010 1.651 -2.547", "H -0.761 2.143 -0.973", "H 1.469 -0.451 -1.542", "H 0.167 -0.192 -3.879", "H -0.055 -1.705 -3.274", "H -0.184 0.860 1.088", "H 2.786 1.695 -0.591", "H 2.609 1.882 1.816", "H 1.130 3.184 0.402", "H -1.995 -2.389 1.768", "H 1.622 -2.570 1.818", "H 1.023 -0.236 1.043", "H -1.140 -1.491 0.519", "H -1.633 1.085 3.103", "H -1.768 -0.101 2.095", "H -1.335 -0.686 -3.408", "H 0.250 -1.889 2.125"], "intermediate 3": ["N 1.056 0.930 -1.658", "Si 0.460 -0.428 -0.738", "N -0.623 -1.041 -2.308", "N 1.720 0.128 0.821", "Si 1.262 -0.737 2.321", "O -0.817 -0.318 0.226", "O -0.410 3.253 -0.752", "O -1.679 1.861 1.318", "O -2.238 -2.438 0.792", "H 0.933 0.932 -2.670", "H 0.086 2.475 -1.106", "H 1.217 -1.706 -0.791", "H -1.306 -0.339 -2.612", "H -1.164 -1.869 -2.042", "H 2.702 -0.035 0.569", "H 0.856 -2.113 1.973", "H 0.196 0.015 3.005", "H 2.461 -0.797 3.194", "H 1.637 1.143 0.960", "H -1.675 -2.986 1.356", "H 1.980 1.301 -1.440", "H -0.914 2.870 0.001", "H -2.643 1.836 1.233", "H -1.351 0.991 0.902", "H -0.070 -1.299 -3.132", "H -1.674 -1.628 0.575"], "saddle 4": ["N 1.753 1.419 -2.237", "Si 0.856 1.124 -0.611", "N -0.773 1.166 -1.184", "N -1.208 0.767 2.012", "Si -2.072 -0.729 2.043", "O 1.381 -0.237 -0.022", "O -1.267 -1.342 -2.516", "O 1.680 -0.488 2.606", "O 0.595 -2.621 -0.828", "H 1.563 0.671 -2.918", "H 1.500 2.305 -2.695", "H 1.264 2.328 0.151", "H -1.148 -0.452 -2.105", "H -1.020 1.921 -1.828", "H -1.693 1.604 2.336", "H -1.240 -1.763 1.384", "H -2.427 -1.238 3.400", "H -3.340 -0.545 1.292", "H -0.258 0.752 2.388", "H 0.103 -2.999 -0.084", "H 2.773 1.438 -2.106", "H -0.659 -1.905 -1.986", "H 1.607 -0.389 1.612", "H 2.584 -0.217 2.818", "H -1.453 1.150 -0.421", "H 0.898 -1.719 -0.501"], "the products' complex": ["N -0.165 1.203 1.350", "Si 0.359 1.166 -0.624", "N 0.729 1.354 -2.591", "N -2.937 -0.640 0.770", "Si -2.430 -2.248 1.220", "O -1.076 0.438 -1.048", "O 1.693 0.331 -0.337", "O 2.239 -1.074 1.787", "O 3.451 -0.433 -2.098", "H -0.213 0.275 1.783", "H 0.549 1.722 1.869", "H 0.338 2.652 -0.554", "H 1.618 1.836 -2.756", "H 0.794 0.448 -3.064", "H -3.052 0.021 1.542", "H -1.138 -2.119 1.936", "H -3.385 -2.976 2.099", "H -2.253 -3.025 -0.029", "H -1.696 0.099 -0.351", "H 2.768 -0.136 -1.410", "H -1.059 1.670 1.532", "H 2.508 -0.445 2.472", "H -3.779 -0.589 0.191", "H 2.015 -0.501 0.981", "H 0.003 1.891 -3.075", "H 4.118 -0.921 -1.594"]}, "run_times": ["search by a learned potential (OrbMol-v2) plus a model of solvation (26 atoms): 548 s on 32 vCPUs (Intel Xeon).", "convergence of saddles, with the descents to their ends, by B3LYP-D4 in C-PCM water, in PySCF, 12 runs (26 atoms): 352 to 841 s each on 8 vCPUs (AMD EPYC, Intel Xeon).", "relaxation of the lowest candidates by B3LYP-D4 in C-PCM water, in PySCF, 7 runs (26 atoms): 125 to 559 s each on 8 vCPUs (AMD EPYC).", "vibrations by B3LYP-D4 in C-PCM water, in PySCF, 9 runs (26 atoms): 473 to 741 s each on 16 vCPUs (AMD EPYC, Intel Xeon).", "search by a learned potential (OrbMol-v2) plus a model of solvation, 2 runs (12 to 14 atoms): 139 to 287 s each on 16 vCPUs (AMD EPYC).", "relaxation of the lowest candidates by B3LYP-D4 in C-PCM water, in PySCF, 5 runs (3 to 14 atoms): 17 to 135 s each on 4 vCPUs (AMD EPYC).", "vibrations by B3LYP-D4 in C-PCM water, in PySCF, 5 runs (3 to 14 atoms): 7 to 235 s each on 4 vCPUs (AMD EPYC, Intel Xeon).", "search by a learned potential (OrbMol-v2) plus a model of solvation, 3 runs (3 to 10 atoms): 10 to 241 s each on 4 vCPUs (AMD EPYC).", "def2-TZVPD single points in PySCF, in four functionals in SMD water, and in ωB97M-V also in C-PCM and a vacuum, 14 runs (3 to 26 atoms): 18 to 770 s each on 4 vCPUs (AMD EPYC, Intel Xeon)."]}